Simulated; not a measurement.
{"formula": "SrMnBi2", "space_group": "I4/mmm", "property": "optical response and colour of a metal", "method": {"name": "r²SCAN+rVV10", "program": "dft", "known_error": "In our tests on 21 metals, its reflectance near 633 nm missed the measured one by 4 percentage points in the median, but by 19 to 28 in copper, TiN and AuAl₂, and in an earlier test by 38 in VN."}, "notes": ["The spectrum is that of independent particles, without local fields or spin–orbit coupling. The free electrons' damping isn't calculated, but taken as 0.1 eV. The transitions between bands are smeared by 0.1 eV, and their lifetimes, which would smooth peaks and dips, are left out.", "A reflectance is a flat surface's at normal incidence, and the colour is that of its mirror reflection in daylight. They and ε are means over polarisations. The film is free-standing and has that mean ε, and the sunlight is AM1.5G. The sphere is far smaller than the wavelength, and a value for a range is a mean over photon energy. The dip is the lowest clear local minimum from 390 to 750 nm, and its place is only rough.", "These are the figures of the magnetic order that is given, and can change much with that order. The plasma energy and colour can be far off if the moments are false.", "The lowest plasmon is taken as the first energy at which ε₁ rises through zero with an ε₂ under 2, or under 5 if that zero is sharp. The strongest peak of energy loss can lie far higher. Over 8 eV ε₁ often grazes zero, so the plasmon can be many eV wide, and another zero could have counted. Its energy hasn't been tested against measurement.", "The remaining notes are on the crystal's structure and ground state.", "A real form can lie above another if it is made at high pressure or temperature. DFT can also misrank two forms, as r²SCAN puts rutile above anatase, and hcp Co above bcc.", "r²SCAN+rVV10 can give a metal moments that are too large, or that the real one lacks, and can choose the wrong order."], "caution": "The crystal's structure or ground state is in some doubt; see the notes after the results.", "values": {"unscreened_plasma_energy_of_free_electrons_eV": 3.87, "least_unscreened_plasma_energy_over_polarisations_eV": 0.26, "polarisation_of_plasmon_and_onset": "across c", "lowest_plasmon_eV": 12.45, "interband_onset_eV": null, "reflectance_percent": {"450 nm": 39, "550 nm": 35, "633 nm": 34, "650 nm": 35}, "permittivity_at_633_nm": {"ε1": 5.1, "ε2": 8.1}, "dip_in_reflectance": {"wavelength_nm": 620, "reflectance_percent": 34}, "interband_ε2": {"0.5 eV": 10, "0.75 eV": 8.3, "1 eV": 5.1, "1.25 eV": 5.2, "1.5 eV": 5.9, "2 eV": 8.0, "3 eV": 11, "5 eV": 9.3}, "colour_CIELAB": {"L*": 66, "a*": -1, "b*": -4, "C*": 4}, "sunlight_absorbed_by_an_opaque_piece_percent": 52, "daylight_through_a_10_nm_film_percent": 42, "width_of_hyperbolic_range_eV": 1.08, "absorption_of_a_small_sphere_in_water_um2_per_um3": {"400 to 700 nm": 15, "700 to 1350 nm": 10}, "mean_interband_ε2_from_800_to_2500_nm": 6.2}, "structure": {"cell": {"a": 4.54, "c": 23.213}, "sites": [["Sr", "4e", 0, 0, 0.1147], ["Mn", "4d", 0, 0.5, 0.25], ["Bi", "4c", 0, 0.5, 0], ["Bi", "4e", 0, 0, 0.3243]], "relaxed_in": "r²SCAN+rVV10", "starting_structure": "a measured one from the Crystallography Open Database"}, "ground_state": {"method": "r²SCAN+rVV10", "program": "dft", "energy_above_hull_meV_per_atom": 12, "magnetic_order": "antiferromagnetic"}, "notes_on_the_results": {"notes": ["The free electrons' plasma energy is 3.87 eV (4.7 across c and 0.3 along c). The plasmon is given for light polarised across c, where the crystal conducts best. That polarisation's ε₁ first rises through zero at 1.72 eV, but with an ε₂ of 7.3 that is too damped to count as a plasmon. The lowest zero that is sharp, or has little loss, is the plasmon at 12.45 eV.", "Up to 8 eV, the mean ε₂ of the transitions between bands has a local peak of 13 at 2.9 eV. For light polarised across c, the ε₂ of the transitions between bands is already over 1 at 0.3 eV, the lowest energy that is looked at, so no onset is given. A clear window, in which it stays under 1 just above the plasmon, is looked for only where the plasmon lies under 5 eV.", "At 633 nm, depending on the polarisation, it reflects 32% across c and 38% along c, a contrast of 6 points.", "Between 0.5 and 5 eV, a small sphere of it in water absorbs with its most prominent peak at 1.56 eV, where its cross-section for each volume is 18 μm² per μm³ and ε is −2.9 + 6.3i for the polarisation that absorbs most. By 5 eV that cross-section has risen further, to 51. The sphere's plasmon needs ε₁ near −3.5 and a small ε₂.", "From 0.3 eV, the lowest energy that is looked at, to 1.38 eV the crystal is hyperbolic: ε₁ is negative for one polarisation and positive for another, and in both larger in size than ε₂. The loss matters least at 0.56 eV, where ε is −96 + 23i across c and 15 + 0.79i along c. Its upper end is set by the negative ε₁, and just beyond it ε is −6.7 + 6.7i across c.", "The remaining notes are on the crystal's structure and ground state.", "The crystal lies 12 meV per atom above another structure of this formula, one from the Materials Project in space group I4/mmm too but with its atoms arranged differently."]}, "run_times": {"this_property": ["r²SCAN+rVV10 single point with independent-particle optics (8 atoms, 512 k-points, 85 empty bands, spin-polarised): 65 min on 16 vCPUs (AMD EPYC)."]}}